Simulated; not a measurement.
{"formula": "Fe(NH3)2C2O4", "space_group": "C2/c", "property": "electric field gradients and quadrupole couplings", "method": {"name": "r²SCAN+U+rVV10 (U = 2.5 eV on Fe)", "program": "dft", "known_error": "In our tests on 74 crystals, none a known magnet or with a U, 83 quadrupole couplings lay typically 10% from the measured ones, but small ones can be far off, and in four salts with nearly degenerate d orbitals Fe's Mössbauer splittings were mostly 1.6 to 3 times too large."}, "notes": ["The gradients are for atoms at rest. Vzz is the tensor's principal value of largest size. A coupling is the size of eQVzz/h, for the isotope's tabulated quadrupole moment Q (Stone, IAEA, INDC(NDS)-0833, 2021). A site's number counts its element's sites in the structure's order.", "The gradients are those of the magnetic state, whose order, uneven filling of the orbitals or slight distortion can give a site a gradient or an asymmetry that the structure's symmetry forbids. Where it makes a site's atoms differ, the largest is given. An NQR line leaves out the hyperfine field of that order, which would split it.", "Our tests had no ²H, and no ¹⁴N in a molecule. Where water or a CH₃, NH₃ or NH₄ group turns, a measured coupling is an average, and can be far smaller.", "The remaining notes are on the crystal's structure and ground state.", "In our tests on oxides, the gap in r²SCAN with a U missed measured ones by 0.5 eV on average, and was about as often too wide as too narrow.", "r²SCAN+U+rVV10 can choose the wrong magnetic order, or give one to a crystal that really has none."], "caution": "The crystal's structure or ground state is in some doubt; see the notes after the results.", "values": {"sites": {"Fe": {"Vzz_1e21_V_per_m2": 19.6, "asymmetry": 0.3}, "C": {"Vzz_1e21_V_per_m2": 3.62, "asymmetry": 0.28}, "O1": {"Vzz_1e21_V_per_m2": -11.6, "asymmetry": 0.59, "isotope": "17O", "quadrupole_coupling_size_MHz": 7.2, "highest_NQR_line_MHz": 2.04}, "O2": {"Vzz_1e21_V_per_m2": -11.9, "asymmetry": 0.5, "isotope": "17O", "quadrupole_coupling_size_MHz": 7.34, "highest_NQR_line_MHz": 2.11}, "N": {"Vzz_1e21_V_per_m2": -5.69, "asymmetry": 0.1, "Vzz_axis": "at 66° to the line to its nearest atom, an H", "isotope": "14N", "quadrupole_coupling_size_MHz": 2.81, "highest_NQR_line_MHz": 2.18}, "H1": {"Vzz_1e21_V_per_m2": 3.27, "asymmetry": 0.09, "isotope": "2H", "quadrupole_coupling_size_MHz": 0.226, "highest_NQR_line_MHz": 0.175}, "H2": {"Vzz_1e21_V_per_m2": 3.45, "asymmetry": 0.08, "isotope": "2H", "quadrupole_coupling_size_MHz": 0.238, "highest_NQR_line_MHz": 0.183}, "H3": {"Vzz_1e21_V_per_m2": 3.38, "asymmetry": 0.08, "isotope": "2H", "quadrupole_coupling_size_MHz": 0.233, "highest_NQR_line_MHz": 0.18}}}, "structure": {"cell": {"a": 13.175, "b": 6.731, "c": 8.809, "beta": 128.27}, "sites": [["Fe", "4e", 0, 0.2615, 0.25], ["C", "8f", 0.0587, 0.056, 0.5881], ["O", "8f", 0.095, 0.2095, 0.5518], ["O", "8f", 0.1094, -0.0134, 0.7527], ["N", "8f", 0.1504, 0.4624, 0.3243], ["H", "8f", 0.129, 0.4208, 0.7349], ["H", "8f", 0.2021, 0.4828, 0.9614], ["H", "8f", 0.2157, 0.3776, 0.327]], "relaxed_in": "r²SCAN+U+rVV10 (U = 2.5 eV on Fe)", "starting_structure": "a measured one from the Crystallography Open Database"}, "ground_state": {"method": "r²SCAN+U+rVV10", "program": "dft", "energy_above_hull_meV_per_atom": 54, "magnetic_order": "antiferromagnetic"}, "notes_on_the_results": {"notes": ["Among the atoms of N, Vzz lies along 2 different directions.", "By Löwdin's projections, N's p orbital along the axis of Vzz holds 1.73 electrons, and the two across it 1.35 each on average. These counts move charge from anions to cations, so they compare only between sites with like neighbours, and to about 0.03 electron. In our tests such counts followed large changes of a gradient, but not always those of about 10%.", "The remaining notes are on the crystal's structure and ground state.", "The electrons with a U may settle in several states, and this is the lowest that a search found in this cell."]}, "run_times": {"this_property": ["r²SCAN+U+rVV10 single point with electric field gradients (30 atoms, 135 k-points, spin-polarised): 58 s on 16 vCPUs (AMD EPYC).", "r²SCAN+U+rVV10 single point (30 atoms, 135 k-points, spin-polarised): 64 s on 16 vCPUs (AMD EPYC).", "Together these used 33 vCPU-minutes."]}}